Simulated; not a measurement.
{"formula": "Tl4CrBr6", "space_group": "P4/mnc", "property": "relaxed structure and formation energy", "method": {"name": "r²SCAN+U+rVV10 (U = 1 eV on Cr)", "program": "our DFT code", "known_error": "On oxides and halides with a U in our tests, it missed measured formation enthalpies by 0.03 eV per atom and volumes by 2% on average. Its competing phases and elements may have used any of our builds. Put on one zero, their energies agreed within 0.13 meV per atom in nine of ten, but about one magnetic run in fifty ended in another state."}, "notes": ["A learned potential took the relaxation's first steps, and DFT finished it. No distortion of lower symmetry was looked for, except any that an order of spins or orbitals brings, so the crystal may be unstable against one.", "The values with spin–orbit coupling rest on a further run, with no atom moved and the spins started along c. All the others leave it out. In our tests on six compounds, our DFT code and VASP differed by 0.01 eV per atom on average in the coupling's effect on the formation energy.", "The hull is built from a list of measured and predicted phases of these elements, in the same method. Most of those were relaxed by a learned potential and then loosely by DFT, which in a few left the potential's cell as it was.", "The energies of the metals with a U, and of O₂, F₂ and Cl₂, each have a shift that is fitted to measured formation enthalpies.", "A label such as Br1 counts that element's sites, in the structure's order.", "The formation energy is relative to hcp Tl, Cr's fitted energy and solid Br₂.", "In our tests on five chlorides and bromides, the gap in r²SCAN with a U was up to 1.5 eV too narrow.", "r²SCAN+U+rVV10 can choose the wrong magnetic order, or give one to a crystal that really has none."], "caution": "Some of these results are doubtful; see the notes after them.", "values": {"formation_energy_eV_per_atom": -0.961, "energy_above_hull_meV_per_atom": 0, "band_gap_eV": 1.26, "gap_is_direct": false, "least_direct_gap_eV": 1.28, "density_g_per_cm3": 6.67, "volume_Å3_per_atom": 30.55, "magnetic_order": "antiferromagnetic", "kind_of_order_is_decided_in_this_method": false, "net_moment_μB_per_formula_unit": 0.0, "formation_energy_with_spin_orbit_eV_per_atom": -0.899, "band_gap_with_spin_orbit_eV": 1.23, "dimensions_of_bonding": 3, "is_polar": false, "nearest_neighbours_Å": {"Cr–Br": 2.53, "Tl–Br": 3.21}, "neighbours": {"Tl": "8 Br at 3.21 to 3.76 Å and 1 Tl at 3.51 Å", "Cr": "6 Br (2 at 2.53 and 4 at 2.81 Å) [CrBr₆ octahedron, uneven bonds]", "Br1": "1 Cr at 2.53 Å and 4 Tl at 3.31 Å", "Br2": "1 Cr at 2.81 Å and 6 Tl (2 at 3.21, 2 at 3.37 and 2 at 3.76 Å)"}, "lowest_mixture_of_other_formulas": [{"formula": "TlBr", "space_group": "Pm-3m", "share_of_atoms": 0.727, "formation_energy_eV_per_atom": -0.954, "structure_is_from": "the Materials Project"}, {"formula": "CrBr2", "space_group": "C2/m", "share_of_atoms": 0.273, "formation_energy_eV_per_atom": -0.964, "structure_is_from": "the Materials Project"}], "energy_above_that_mixture_meV_per_atom": -5}, "structure": {"cell": {"a": 8.595, "c": 9.099}, "sites": [["Tl", "8g", 0.1445, 0.6445, 0.25], ["Cr", "2a", 0, 0, 0], ["Br", "4e", 0, 0, 0.2785], ["Br", "8h", 0.1389, 0.2957, 0]], "relaxed_in": "r²SCAN+U+rVV10 (U = 1 eV on Cr)", "before_relaxation": {"source": "a calculated one from the Alexandria database", "space_group": "P4/mnc", "cell": {"a": 8.866, "c": 9.357}, "sites": [["Tl", "8g", 0.1528, 0.6528, 0.25], ["Cr", "2a", 0, 0, 0], ["Br", "4e", 0, 0, 0.272], ["Br", "8h", 0.1289, 0.2878, 0]]}}, "notes_on_the_results": {"notes": ["Through its 8 Br, Tl shares faces with 7 Tl and 2 Cr, edges with 2 Tl, and corners with 10 Tl and 2 Cr. Through its 6 Br, Cr shares faces with 8 Tl, and corners with 8 Tl.", "Another structure of this formula, one built by analogy with a form of Tl₄CrI₆, in space group Cccm, lies 4 meV per atom below the crystal, which counts as a tie, and has nearly the same volume.", "The relaxed crystal is itself among the listed phases, one built by analogy with a form of Tl₄CrI₆.", "The magnetic order is undecided, since the lowest states are too close to rank with confidence. The spins lie 7.6 Å or more apart and hardly couple, so they would be paramagnetic at all but the lowest temperatures.", "The gap depends on the order: in r²SCAN+U+rVV10 and on the same k-points, another state, with a net moment of 4.0 μB per formula unit, has a gap that is 0.23 eV narrower.", "Occupations of the d shells' natural orbitals, out of 1 for each spin, with U = 1 eV on Cr: Cr, majority 0.99 × 4, 0.30 and minority 0.16, 0.09, 0.04 × 2, 0.02.", "The electrons with a U may settle in several states, and this is the lowest that a search found in this cell.", "The band gap is indirect, from a point near k = (0.43, 0.24, 0.48) to Γ. The least direct gap lies at Γ. Here k is in the reciprocal axes of the conventional cell."]}, "run_times": {"relaxation_and_ground_state": ["The learned potential PET-OMat, first guess at the structure, which DFT may not use (22 atoms): 8 s on 4 vCPUs (AMD EPYC).", "Our DFT code, r²SCAN+U+rVV10 single point, 5 runs (spin-polarised): from 7 s (22 atoms, 3×3×3 k-mesh) to 21 s (44 atoms, 8 k-points, light settings) on 16 vCPUs, summing to 73 s.", "Our DFT code, r²SCAN+U+rVV10 single point, 3 runs (22 atoms, spin-polarised, light settings): from 20 s (8 k-points) to 31 s (16 k-points) on 4 vCPUs (Intel Xeon), summing to 72 s.", "Our DFT code, r²SCAN+U+rVV10 search for the lowest filling of the orbitals, 2 runs (22 atoms, 4 k-points, spin-polarised, light settings): 37 to 87 s each on 4 vCPUs (Intel Xeon).", "Our DFT code, r²SCAN+U+rVV10 relaxation, 3 runs (22 atoms, spin-polarised): from 10 s (54 k-points, 2 steps) to 57 s (3×3×3 k-mesh, 7 steps) on 16 vCPUs, summing to 89 s.", "Our DFT code, r²SCAN+U+rVV10 single point with band energies, 3 runs (22 atoms, spin-polarised): from 23 s (3×3×3 k-mesh, bands at 15 k-points) to 75 s (54 k-points, bands at 60 k-points) on 16 vCPUs (Intel Xeon), summing to 2.5 min.", "Our DFT code, r²SCAN+U+rVV10+SOC single point with band energies (22 atoms, 3×3×3 k-mesh, bands at 15 k-points): 52 s on 16 vCPUs (Intel Xeon).", "Together these used 1.8 vCPU-hours."]}}